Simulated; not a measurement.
{"film": "amorphous In–Ga–Zn oxide (In:Ga:Zn = 1:1:2)", "defect": "one added H", "method": "Plane-wave PAW DFT in VASP 6.6.1, with the potentials In_d, Ga_d_GW, Zn, O and H, at 450 eV, in a periodic amorphous cell of about 72 metal atoms, made self-consistent at the one k-point (¼, ¼, ¼). Each run begins with a rough one in PBEsol, which in a charged cell gives a BRMIX warning, as it starts from neutral atoms. Every run is a single point at a structure that r²SCAN relaxed in our DFT code, in a cell that a learned potential had quenched. A defect's structure is a minimum from a search about one site. It needn't be the lowest there, nor its charge the stable one. The cell has one defect for about 100 O, and a uniform background cancels any charge. Its O are matched to the perfect film's by the least movement, which also names any vacant site, and a distance from the defect is from the nearest of that site and its H. The O K edge is the absorption of X-rays by one O's 1s electron, in the dipole approximation, as the mean of three polarisations. The cell is made self-consistent, without spin, with a whole 1s electron or half of one taken from that O and from the cell, in the meta-GGA r²SCAN or LAK. With that density held, the empty levels are found at four special k-points. A line's energy is its level, plus the cost in total energy of the whole hole in the same functional, plus one constant for each method, which puts crystalline ZnO's highest peak at 537.6 eV, the median of seven published spectra, which span 1.1 eV. Lines are Gaussians, 1 eV wide at half height, and there are no vibrations or excitations of a second electron. Everything is for 528 to 548 eV. The edge is where the cross-section first reaches 0.25 Mb, the mean energy is weighted by it, and a peak is a maximum that stands out by 3% of the highest. An initial-state shift is the depth of r²SCAN's 1s level with no hole, less the mean in the perfect cell. For that, the levels of the half of the atoms that lie furthest from the defect are aligned with the perfect cell's. The O is the hydroxyl's, or at a vacancy the one within 4 Å whose level the vacancy changes most, up or down. It's compared with the O at the same site of the perfect film. A film's spectrum would be the mean over all its O. The initial-state shifts aren't corrected for the charged defect's periodic images or background. In, Ga and Zn count as bonded to O within 2.65, 2.35 and 2.5 Å, and to H within 2.45, 2.2 and 2.25, and H to O within 1.3.", "film's_making": "The film is modelled by 8 cubic, periodic and stoichiometric cells of 162 atoms, with no surface and no hydrogen of their own. A learned potential cooled each from a melt, at 30 K/ps from 1,900 to 700 K, at no pressure. Most compositions were cooled more slowly, but those like this one then tend to crystallise. r²SCAN relaxed the cells to zero pressure, though a cube keeps a shear stress of about 1 GPa, and aged them: it put a vacancy (neutral, and +2) or a proton at each O, or a hydride beside each metal atom, relaxed, undid that and relaxed again, and kept any form that was over 0.04 eV lower with no O–O or metal–metal bond. A wider search can still find lower ones. A sputtered or ALD film isn't made so, and its structure may differ.", "known_errors": "At three sites in r²SCAN with a whole hole, a 3×3×3 mesh in place of the four k-points changed the cross-section by 1% on average, and moved the edge and peaks by at most 0.1 eV, though a faint peak can come or go. No larger cell was tried, and no second code has repeated a spectrum.", "lab_check": "Six measured peaks of crystalline β-Ga₂O₃, In₂O₃ and Mg(OH)₂ were compared with our nearest ones. On the scale that we had fixed beforehand, from the highest peaks of ZnO and MgO, r²SCAN's with a whole hole were 1.0 eV off on average, or 30% of the peaks' spacing, which misses our bar of 15%. That matched different peaks of MgO, so after seeing the spectra we set the scale here on ZnO alone. On it the miss is 0.5 eV (15%) with a whole hole in either functional, which is no fresh test. Half a hole does as well on the oxides, but gives no separate first peak in the hydroxide. The heights weren't checked, and we found no measured spectrum of a film like these or of a defect.", "series": "O K edges: added H atoms in amorphous In–Ga–Zn oxide (In:Ga:Zn = 1:1:2)", "cell": {"name": "cell 4, site 85", "atoms_with_no_defect": "In18 Ga18 Zn36 O90", "side_Å": 12.73, "film's_density_g/cm³": 5.67}, "charge": "+1", "hydrogen_is": "a hydroxyl", "atoms_within_4_Å_of_the_defect_or_described_below,_by_their_numbers_in_this_cell,_xyz_in_Å": "H 162: 0.00 0.00 0.00; O 97: 0.12 0.96 0.07; Zn 54: 1.94 1.09 0.91; O 85: 1.17 -2.36 -0.02; Zn 51: -0.96 1.90 1.57; O 145: -1.85 0.66 -2.11; Zn 48: -2.79 -0.36 -0.87; In 2: -0.51 2.30 -1.77; O 109: -0.76 0.41 2.90; In 6: -0.60 -0.57 -3.33; O 102: 2.80 1.86 -0.72; O 76: 0.78 1.09 -3.17; O 101: -1.63 3.11 -0.04; Zn 63: 2.54 0.69 -2.37; O 110: 3.27 -0.34 1.35; Zn 67: 3.09 -1.94 0.06; Zn 68: -1.27 -1.46 3.16; O 155: 0.38 -2.37 2.84; O 116: 1.84 1.81 2.68; Ga 20: 0.63 -3.42 1.38; Zn 39: 0.89 -3.24 -1.72; O 118: -3.74 1.07 0.25; O 141: -3.40 -2.00 -0.45; O 74: 0.94 -2.00 -3.31; Ga 22: 0.84 0.77 3.82", "O": "atom 97", "is": "a hydroxyl's O", "neighbours_(and_how_many_O_each_metal_has)": "Zn at 2.01 Å (4 O), Zn at 2.08 Å (5 O), In at 2.36 Å (6 O); H at 0.970 Å", "from_the_defect_Å": 0.97, "in_the_perfect_film": "Zn at 1.91 Å (4 O), Zn at 1.92 Å (5 O), In at 2.14 Å (6 O)", "moved_from_there_Å": 0.18, "initial-state_shift_in_r²SCAN_eV": 1.33, "of_which_the_change_from_the_perfect_film_eV": 1.8, "absorption_in_the_perfect_film": {"cross-section_in_Mb_at_every_0.5_eV_from_528_eV": {"r²SCAN, whole hole": "0.00 0.00 0.00 0.00 0.01 0.04 0.13 0.27 0.49 0.82 1.06 1.06 1.00 0.91 0.77 0.59 0.48 0.43 0.41 0.42 0.46 0.49 0.55 0.61 0.62 0.64 0.64 0.56 0.47 0.40 0.40 0.40 0.40 0.40 0.38 0.37 0.37 0.38 0.39 0.38 0.38", "r²SCAN, half a hole": "0.00 0.00 0.00 0.01 0.04 0.10 0.18 0.29 0.50 0.80 0.97 1.02 1.10 1.14 1.01 0.78 0.63 0.55 0.54 0.55 0.54 0.56 0.61 0.67 0.73 0.78 0.78 0.67 0.55 0.50 0.48 0.49 0.50 0.47 0.44 0.43 0.44 0.44 0.43 0.42 0.42", "LAK, whole hole": "0.00 0.00 0.00 0.00 0.01 0.05 0.15 0.32 0.57 0.88 1.05 1.02 0.97 0.88 0.71 0.53 0.45 0.41 0.39 0.41 0.43 0.48 0.55 0.62 0.62 0.61 0.58 0.52 0.45 0.39 0.38 0.38 0.39 0.40 0.38 0.37 0.37 0.38 0.38 0.36 0.37"}, "peaks_in_eV_(and_Mb)": {"r²SCAN, whole hole": "533.2 (1.08), 540.7 (0.65)", "r²SCAN, half a hole": "534.4 (1.14), 540.7 (0.79)", "LAK, whole hole": "533.1 (1.05), 539.7 (0.62)"}, "edge_eV": {"r²SCAN, whole hole": 531.45, "r²SCAN, half a hole": 531.34, "LAK, whole hole": 531.33}, "mean_energy_eV": {"r²SCAN, whole hole": 538.45, "r²SCAN, half a hole": 538.56, "LAK, whole hole": 538.38}}, "absorption_with_the_defect": {"cross-section_in_Mb_at_every_0.5_eV_from_528_eV": {"r²SCAN, whole hole": "0.00 0.00 0.00 0.00 0.00 0.00 0.00 0.00 0.01 0.08 0.20 0.37 0.62 0.90 1.10 1.15 1.14 1.09 1.00 0.96 0.99 0.92 0.77 0.66 0.62 0.57 0.50 0.48 0.49 0.50 0.51 0.44 0.38 0.37 0.38 0.42 0.48 0.46 0.44 0.43 0.40", "r²SCAN, half a hole": "0.00 0.00 0.00 0.00 0.00 0.00 0.00 0.00 0.01 0.04 0.11 0.22 0.38 0.61 0.83 0.91 0.95 0.99 0.95 0.93 0.99 1.09 1.12 1.11 1.07 0.87 0.69 0.59 0.57 0.65 0.66 0.56 0.49 0.44 0.44 0.50 0.54 0.55 0.55 0.49 0.45", "LAK, whole hole": "0.00 0.00 0.00 0.00 0.00 0.00 0.00 0.00 0.03 0.15 0.31 0.43 0.63 0.87 1.05 1.13 1.12 1.08 1.00 0.94 0.93 0.84 0.71 0.61 0.57 0.53 0.48 0.46 0.49 0.50 0.50 0.45 0.38 0.36 0.38 0.41 0.47 0.46 0.43 0.42 0.40"}, "peaks_in_eV_(and_Mb)": {"r²SCAN, whole hole": "535.6 (1.16), 542.8 (0.51), 546.1 (0.48)", "r²SCAN, half a hole": "536.5 (0.99), 539.6 (1.12), 542.8 (0.67), 546.7 (0.55)", "LAK, whole hole": "535.7 (1.14), 542.4 (0.50), 546.2 (0.48)"}, "edge_eV": {"r²SCAN, whole hole": 533.17, "r²SCAN, half a hole": 533.6, "LAK, whole hole": 532.78}, "mean_energy_eV": {"r²SCAN, whole hole": 539.29, "r²SCAN, half a hole": 539.98, "LAK, whole hole": 539.21}}, "change_from_the_perfect_film_eV": {"edge": {"r²SCAN, whole hole": 1.71, "r²SCAN, half a hole": 2.27, "LAK, whole hole": 1.45}, "mean energy": {"r²SCAN, whole hole": 0.84, "r²SCAN, half a hole": 1.43, "LAK, whole hole": 0.83}}, "run_times": ["r²SCAN ground state, with core levels and field gradients, in VASP, 2 runs (162 to 163 atoms): 635 to 636 s each on 16 vCPUs (AMD EPYC, Intel Xeon).", "r²SCAN single point with a core hole, and its absorption at that density, in VASP, 2 runs (162 to 163 atoms): 1,660 to 2,111 s each on 16 vCPUs (AMD EPYC, Intel Xeon).", "r²SCAN single point with half a core hole, and its absorption at that density, in VASP, 2 runs (162 to 163 atoms): 2,430 to 2,816 s each on 16 vCPUs (AMD EPYC, Intel Xeon).", "LAK single point with a core hole, and its absorption at that density, in VASP, 2 runs (162 to 163 atoms): 1,308 to 1,865 s each on 16 vCPUs (AMD EPYC, Intel Xeon).", "LAK ground state, with core levels and field gradients, in VASP, 2 runs (162 to 163 atoms): 477 to 774 s each on 16 vCPUs (AMD EPYC)."]}